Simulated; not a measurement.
{"formula": "Fe3Pt", "space_group": "I4/mmm", "property": "magnetocrystalline anisotropy and orbital moments", "method": {"name": "r²SCAN with spin–orbit coupling, in the projected form, by second variation, summed by tetrahedra, without the spins' canting", "program": "dft", "known_error": "On 20 ferromagnetic metals in our tests, given their measured structures and orders, it had the measured easy direction for 16 and the anisotropy constant within a factor of two for 10, but another order can reverse its sign. r²SCAN has no unique form for spins that can tilt. On 60 random magnets with small cells, in the DFT code but with smearing, older PAW data and coarser k-meshes, the spin–orbit part in its multicollinear form, which we trust less, differed from the projected form's by a median of 21%, and had the other sign for 6."}, "notes": ["With so heavy an element, second variation can be a third off a self-consistent result.", "The anisotropy is for 0 K, and includes the dipolar energy. We haven't tested the orbital moments against measurements.", "An element's sites are numbered as they come in the structure.", "The remaining notes are on the crystal's structure and ground state.", "r²SCAN puts the magnetic metals Cr, Fe and Co too low in energy beside many of their compounds, so one that has been made can seem unstable, most of all where that element is among its competing phases.", "r²SCAN can give a metal moments that are too large, or that the real one lacks, and can choose the wrong order."], "caution": "The crystal's structure or ground state is in some doubt; see the notes after the results.", "values": {"anisotropy_constant_MJ_per_m3": -0.2, "anisotropy_energy_meV_per_magnetic_atom": -0.022, "easy_plane_at_right_angles_to": "c", "direction_is_clear_of_the_k_point_error": true, "field_that_turns_it_out_of_the_plane_T": 0.24, "spin_magnetisation_T": 2.06, "orbital_moments_μB": {"spins along c": {"Fe1": 0.084, "Fe2": 0.08, "Fe3": 0.091, "Pt": 0.101}, "spins along a": {"Fe1": 0.089, "Fe2": 0.079, "Fe3": 0.091, "Pt": 0.117}}}, "measured": ["Measured on Fe3Pt (Cu3Au (L1_2) type, ordered, Pm-3m): saturation moment per atom 2.2 μB (extrapolated to 0 K, magnetization).", "Measured on Fe3Pt (Cu3Au type, Pm-3m): saturation moment per atom 2.24 μB (0 K, ordered state)."], "structure": {"cell": {"a": 3.636, "c": 15.914}, "sites": [["Fe", "4c", 0, 0.5, 0], ["Fe", "4d", 0, 0.5, 0.25], ["Fe", "4e", 0, 0, 0.1254], ["Pt", "4e", 0, 0, 0.376]], "relaxed_in": "r²SCAN", "starting_structure": "a calculated one from the Alexandria database"}, "ground_state": {"method": "r²SCAN", "program": "dft", "energy_above_hull_meV_per_atom": 53, "magnetic_order": "ferromagnetic"}, "notes_on_the_results": {"notes": ["Spin–orbit coupling is added to the collinear state by second variation. In r²SCAN the spin moments within atomic spheres are Fe1 3.06, Fe2 3.04, Fe3 3.15, Pt 0.44 μB. The magnetic atoms are taken to be those of Fe1, Fe2 and Fe3.", "The spins lie in the plane at right angles to c. Along c they cost 0.0218 meV per magnetic atom more, so K = −0.199 MJ/m³, to within about 0.085 from the k-points and how they are summed. Within the plane, a is easier than [110] by 0.0124 meV per magnetic atom.", "In meV per magnetic atom, the energy along a less that along c is made of −0.0325 from spin–orbit coupling in second variation with smearing, +0.0137 from removing the smearing and −0.0030 from the dipolar fields between the atoms (without a sample's shape). Half the change in each element's spin–orbit energy is Fe −0.0172, Pt +0.0171. That splits what two elements cause together equally between them, and would add up to the first part if second order were exact. Here the shares add up to −0.0001, which is far from it, so they are at best a rough guide to which element causes the anisotropy.", "Orbital moments are means over a site's atoms, projected on orthogonalised (Löwdin) atomic orbitals, in second variation, and positive where parallel to the atom's spin.", "As a magnet it has no easy axis, and so no magnetic hardness.", "The dipolar part is summed over the spin density of the run without spin–orbit coupling. It leaves out each atom's field on itself, taking an atom to be all the points that lie nearest to it. With touching spheres as the atoms, it would be −0.0032 meV per magnetic atom, in place of −0.0030.", "In its projected form, r²SCAN sees the spin density only along the direction that is being tested, so a tilt of the spins away from that direction has no exchange field. Symmetry lets the spins cant when they lie along some of these directions. The projected form leaves out the energy of that canting, which can exceed the whole anisotropy, and reverse its sign.", "By the DFT code's own check, second variation's spin–orbit part may be off even in sign, through terms of higher order in the coupling or too coarse a k-mesh.", "The finest k-mesh has 13,824 points. The directions' energies are summed on it by tetrahedra, which have no smearing but converge more slowly with the k-mesh. The density, the spin and orbital moments and the elements' shares have a Gaussian smearing of 0.1 eV. The PAW data and the cutoff, of 627 eV, are the defaults of the DFT code.", "The remaining notes are on the crystal's structure and ground state.", "The search of magnetic orders also led to another form, with space group Immm and 13.02 Å³ per atom, which is 20 meV per atom lower.", "The crystal lies 53 meV per atom above another structure of this formula, one from Alexandria in space group Pm-3n."]}, "run_times": {"this_property": ["r²SCAN single point (8 atoms, 512 k-points, spin-polarised): 18 s on 4 vCPUs (Intel Xeon).", "NumPy and SciPy, dipolar sum over the spin density: 3 s on 4 vCPUs (Intel Xeon).", "r²SCAN single point with force-theorem magnetic anisotropy, continued from the converged state, 3 runs (8 atoms, 512 k-points, spin-polarised): from 56 s to 5.7 min (13,824-point k-mesh for the non-self-consistent bands) on 4 vCPUs (Intel Xeon), summing to 9.3 min.", "Together these used 38 vCPU-minutes."]}}